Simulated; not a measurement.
{"formula": "Ca3TeO6", "space_group": "P2_1/c", "property": "point defect", "of": {"defect": "Li on Ca's site", "site": ["Ca", "2a", 0, 0, 0]}, "method": {"name": "HSE06 supercell at one k-point, with the atoms held where r²SCAN left them after a search in PBEsol, and corrected for its size", "program": "VASP 6.6.1, with our DFT code for the band gap and the permittivities, and pydefect 0.10.1 for the correction", "known_error": "Only two deep acceptors' levels were checked, which were 0.06 and 0.13 eV deeper than measured; it binds localised holes less deeply than our study in r²SCAN, by up to 2 eV in the widest gaps."}, "notes": ["VASP then ran HSE06 on three of the defect's structures and on the perfect cell, with the atoms held. Those are the states that were stable in r²SCAN or might become so, and the hybrid hasn't tested any other charge. The valence-band top is the perfect cell's highest level, moved by r²SCAN's step from its k-point to the true top, and the gap of 5.5 eV is HSE06's by our DFT code. These values leave out spin–orbit coupling, which hardly changes the ground state's gap.", "This Li has no valence electron left to give once the defect's charge is −1, so at +1 the further holes are on the host's atoms. Only the nearest neighbours are listed, so longer bonds may be left out.", "The remaining notes are on the crystal's structure and ground state.", "The gap in r²SCAN is typically 20 to 30% too narrow, by our tests."], "caution": "Some of these results are doubtful; see the notes after them.", "values": {"host_band_gap_eV": 5.45, "stable_charges": [1, 0, -1], "further_charges_may_be_stable": true, "transition_levels": [{"charges": "+1/0", "above_valence_band_eV": 0.46, "below_conduction_band_eV": 4.99}, {"charges": "0/-1", "above_valence_band_eV": 0.74, "below_conduction_band_eV": 4.71}]}, "structure": {"cell": {"a": 5.566, "b": 5.812, "c": 9.742, "beta": 124.55}, "sites": [["Ca", "2a", 0, 0, 0], ["Ca", "4e", 0.2288, 0.0549, 0.745], ["Te", "2d", 0.5, 0, 0.5], ["O", "4e", 0.1689, 0.1784, 0.4505], ["O", "4e", 0.26, 0.7258, 0.43], ["O", "4e", 0.3885, 0.0542, 0.2752]], "relaxed_in": "r²SCAN", "starting_structure": "a calculated one from the Materials Project"}, "ground_state": {"method": "r²SCAN", "program": "our DFT code", "energy_above_hull_meV_per_atom": 0, "magnetic_order": "none"}, "notes_on_the_results": {"notes": ["Charges from +1 to −1 were calculated, in a supercell of 80 atoms whose images lie 11.1 Å apart. There, at one mean-value k-point, away from Γ, VASP relaxed ten defect structures with PBEsol, and then, with r²SCAN, the best at each charge that the defect held. A relaxation stops, often at its first step in the second functional, once it is predicted to gain under 4 meV more in the first or 8 meV in the second, and that gain is counted. One that runs out of steps may have up to 50 meV left. The size correction (after Kumagai and Oba) uses a static permittivity of 11.5 to 17.8 by axis. Of two sites it is on the one that is lowest at a charge of −1, by 0.16 eV in PBEsol. Its other charges were started only there, and on another site its levels may differ.", "As the Fermi level rises through the gap, the defect's charge goes from +1 to 0, then −1. (+1/0) lies 0.46 eV above the valence-band top and 4.99 eV below the conduction-band bottom. (0/−1) lies 0.74 eV above the valence-band top and 4.71 eV below the conduction-band bottom.", "Counting from the valence-band top, the study from r²SCAN's energies, in the same gap, has (0/−1) at 1.24 eV. That study's energy at a charge of 0 isn't plain r²SCAN's, whose self-interaction tends to spread a carrier. The trapped hole's energy is taken from its orbital, as calculated in the same structure without that carrier.", "At a charge of −1, it has 6 O at 2.19 to 2.33 Å, where Ca had 6 O at 2.26 to 2.32 Å. At a charge of 0, with one unpaired electron and 89% of the atoms' spin on two O, it has 5 O at 1.99 to 2.45 Å, where Ca had 6 O at 2.26 to 2.32 Å (of which 1 O is now 2.91 Å away), and lies 0.4 Å off the site. At a charge of +1, it has 6 O at 2.03 to 2.35 Å, where Ca had 6 O at 2.26 to 2.32 Å, and 2 O atoms have moved 0.6 to 0.8 Å off their sites, and two O have formed a bond of 1.54 Å.", "With self-interaction taken out, the study in r²SCAN traps a hole 1.24 eV from the valence-band top, at a charge of 0. Methods can differ by half an eV or more on such a carrier, even on one structure.", "No starting structure put a second hole into the first one's distortion, so a state with two may lie lower than any here, which would deepen its level or add one.", "In the study in r²SCAN, the last hole at a charge of +1 is bound hardly more deeply, if at all, than one that traps itself in the perfect crystal, which gains 0.73 eV with its self-interaction avoided. So it may belong or pass to the host, and that charge may not be stable. HSE06 often makes so wide a gap too narrow, by a few tenths of an eV or, in the widest, by over 2 eV, so levels may lie further from one edge or both than is given, and one just inside the true gap may be missed.", "Another form of this crystal is 2 meV per atom lower, so this one may be unstable to a distortion that this supercell can't hold."]}, "run_times": {"this_property": ["Our DFT code, r²SCAN single point (20 atoms, 36 k-points): 16 s on 4 vCPUs (AMD EPYC).", "Our DFT code, HSE06 single point with band energies (20 atoms, 24 k-points, bands at 5 k-points): 96 s on 16 vCPUs (AMD EPYC).", "Our DFT code, r²SCAN single point with band energies (20 atoms, 72 k-points, bands at 4 k-points): 18 s on 4 vCPUs (AMD EPYC).", "Our DFT code, r²SCAN DFPT Γ-point phonons, permittivity and Born charges with their ground state (20 atoms, 36 k-points, further k-points of its own for the field's response): 42 s on 16 vCPUs (AMD EPYC).", "pydefect, finite-size charge corrections, 19 runs: 2 to 3 s each on 4 vCPUs, summing to 49 s.", "Its runs, timed or not, include those on the perfect crystal, and the semilocal search for the defect's structures."]}}